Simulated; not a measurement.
{"formula": "Ga4SnS7", "space_group": "Pc", "property": "relaxed structure and ground state", "method": {"name": "B3LYP", "program": "dft", "in_general": "The crystal is relaxed with density functional theory in a plane-wave PAW code, using B3LYP, a hybrid functional that was fitted to molecules, with a fifth of exact exchange, with spin. DFT starts from a learned potential's guess (PET-MAD or PET-OMat) where that lies near the starting structure, and from the starting structure too where the guess goes far. A few collinear magnetic orders are tried wherever a moment survives, and the relaxation keeps the starting symmetry unless such an order lowers it. All this is at 0 K, for perfectly ordered crystals, without zero-point energy, spin–orbit coupling, a Hubbard U or long-range dispersion forces. Here r²SCAN relaxes each crystal first and searches its magnetic orders. B3LYP then relaxes it again on a coarser k-mesh, and its energy is corrected to the usual mesh by the change that r²SCAN shows between the two. In HSE06, where we tested it, that leaves an error of about 2 meV per atom in an insulator, and up to 20 in a metal. Where both functionals give a crystal no moments and a gap of over 0.15 eV, and r²SCAN shows that the coarser mesh displaces its structure, that is corrected in the same way."}, "structure": {"cell": {"a": 7.482, "b": 6.572, "c": 12.817, "beta": 105.76}, "sites": [["Ga", "2a", 0, 0.0556, 0], ["Ga", "2a", 0.2463, 0.4286, 0.5053], ["Ga", "2a", 0.3641, 0.2453, 0.2387], ["Ga", "2a", 0.5001, 0.0681, -0.0002], ["Sn", "2a", 0.8417, 0.3532, 0.1964], ["S", "2a", 0.0897, 0.0648, 0.1885], ["S", "2a", 0.216, 0.24, 0.9307], ["S", "2a", 0.3609, 0.4279, 0.6866], ["S", "2a", 0.4669, 0.2612, 0.431], ["S", "2a", 0.5914, 0.0577, 0.1886], ["S", "2a", 0.7334, 0.2481, 0.9597], ["S", "2a", 0.9658, 0.2706, 0.437]], "relaxed_in": "B3LYP", "starting_structure": "a measured one from the Crystallography Open Database", "before_relaxation": {"space_group": "Pc", "cell": {"a": 7.269, "b": 6.361, "c": 12.408, "beta": 106.56}, "sites": [["Ga", "2a", 0, 0.0627, 0], ["Ga", "2a", 0.2514, 0.4225, 0.5097], ["Ga", "2a", 0.3738, 0.2488, 0.2437], ["Ga", "2a", 0.5075, 0.0757, 0.0021], ["Sn", "2a", 0.8498, 0.3801, 0.1976], ["S", "2a", 0.0915, 0.0692, 0.1931], ["S", "2a", 0.2169, 0.2449, 0.9285], ["S", "2a", 0.368, 0.4135, 0.6951], ["S", "2a", 0.4828, 0.2634, 0.4391], ["S", "2a", 0.6094, 0.0647, 0.1948], ["S", "2a", 0.7327, 0.2652, 0.9536], ["S", "2a", 0.9613, 0.2716, 0.4375]]}}, "values": {"volume_Å3_per_atom": 25.27, "density_g_per_cm3": 3.41, "formation_energy_eV_per_atom": -0.769, "band_gap_eV": 3.36, "least_direct_gap_eV": 3.47, "magnetic_order": "none"}, "measured": ["Measured at an unlisted temperature: a = 7.269 Å, b = 6.361 Å, c = 12.408 Å and β = 106.56° (Luo et al., Chemistry of Materials, 2014; COD 4001920). The relaxed volume is 10.3% larger. In the measured cell, the relaxed fractional coordinates put every atom within 0.18 Å of its measured place."], "notes_on_the_results": {"notes": ["Relaxed Ga₄SnS₇: space group Pc, 24 atoms in the primitive cell, 25.27 Å³ per atom, 3.41 g/cm³", "Neighbours: Ga1, Ga2, Ga3 and Ga4 have 4 S at 2.25 to 2.39 Å [GaS₄ tetrahedron, angles 102 to 118°]. Sn has 4 S at 2.67 to 3.02 Å [SnS₄, all to one side, with angles of 78 to 156°]. S1 and S5 have 2 Ga at 2.31 to 2.33 Å (104 to 107° apart) and 1 Sn at 2.67 to 2.68 Å. S2 and S4 have 3 Ga at 2.32 to 2.39 Å. S3 has 2 Ga at 2.25 Å (106° apart). S6 and S7 have 2 Ga at 2.28 to 2.30 Å (107 to 110° apart) and 1 Sn at 3.00 to 3.02 Å. The shortest Ga–Ga distance is 3.59 Å and Ga–Sn 3.59 Å.", "Formation energy: −0.769 eV per atom, from α-Ga (space group Cmce), grey Sn (space group Fd-3m) and orthorhombic S₈ (space group Fddd).", "Magnetism: no moments.", "r²SCAN had relaxed the crystal to 23.48 Å³ per atom.", "Band gap (B3LYP): 3.36 eV, indirect, from a point near k = (0.39, 0, −0.16) to Γ. The least direct gap is 3.47 eV, at Γ. On this structure r²SCAN's gap is 2.48 eV, and its least direct gap is 2.60 eV. Here k is in the reciprocal axes of the conventional cell."]}, "run_times": {"this_calculation": ["The learned potential PET-MAD, first guess at the structure, which DFT may not use (24 atoms): 11 s on 4 vCPUs (AMD EPYC).", "r²SCAN single point, 3 runs (24 atoms): from 11 s (24 k-points, spin-polarised) to 24 s (72 k-points) on 16 vCPUs (AMD EPYC), summing to 48 s.", "r²SCAN single point (24 atoms, 12 k-points): 11 s on 4 vCPUs (AMD EPYC).", "r²SCAN relaxation (24 atoms, 24 k-points, 6 steps): 16 s on 16 vCPUs (AMD EPYC).", "B3LYP relaxation (24 atoms, 12 k-points, 9 steps): 2.2 min on 16 vCPUs (AMD EPYC).", "r²SCAN single point with band energies, 3 runs (24 atoms, 18 k-points): from 10 s (bands at 21 k-points) to 20 s (bands at 70 k-points) on 16 vCPUs (AMD EPYC), summing to 40 s.", "B3LYP single point with band energies (24 atoms, 18 k-points, bands at 2 k-points): 36 s on 32 vCPUs (AMD EPYC).", "Together these used 84 vCPU-minutes."]}}